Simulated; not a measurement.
{"formula": "Sc7Ge2Te2", "space_group": "Imm2", "property": "plasma frequency and Fermi velocity", "method": {"name": "r²SCAN", "program": "The DFT code and BoltzTraP2 26.3.1", "known_error": "In our tests on 28 metals, its plasma frequencies missed the measured ones by 13% in the median and were mostly too high, most of all in the magnets Fe and FeSn, at 1.7 and 2.6 times the measured."}, "notes": ["BoltzTraP2 interpolated the bands from 2543 irreducible k-points. The sums over the Fermi surface are at 300 K, without spin–orbit coupling, averaged over magnetic domains. The plasma frequency is Drude's, unscreened. All electrons are taken to have one mean free path λ, which isn't calculated. Correlations that make electrons heavier are left out.", "These are the figures of the magnetic order that is given, and can change much with that order.", "The remaining notes are on the crystal's structure and ground state.", "r²SCAN can give a metal moments that are too large, or that the real one lacks, and can choose the wrong order."], "structure": {"cell": {"a": 4.012, "b": 13.912, "c": 8.841}, "sites": [["Sc", "2a", 0, 0, 0], ["Sc", "4d", 0, 0.1297, 0.403], ["Sc", "4d", 0, 0.3171, 0.6139], ["Sc", "4d", 0, 0.3482, 0.2426], ["Ge", "4d", 0, 0.2349, 0.9222], ["Te", "2a", 0, 0, 0.6609], ["Te", "2b", 0, 0.5, 0.7604]], "relaxed_in": "r²SCAN", "starting_structure": "a calculated one from the Alexandria database"}, "values": {"plasma_frequency_eV": 1.32, "rms_fermi_velocity_1e5_m_per_s": 1.7, "resistivity_times_mean_free_path_1e-16_ohm_m2": 54.6, "lowest_plasma_frequency_eV": 0.99, "highest_plasma_frequency_eV": 1.58, "resistivity_times_mean_free_path_along_best_axis_1e-16_ohm_m2": 44.0, "resistivity_times_mean_free_path_along_worst_axis_1e-16_ohm_m2": 80.4}, "ground_state": {"method": "r²SCAN", "program": "dft", "energy_above_hull_meV_per_atom": 41, "magnetic_order": "antiferromagnetic"}, "notes_on_the_results": {"notes": ["The plasma frequency is 1.58 eV along a, 1.31 along b and 0.99 along c, with a root mean square of 1.32.", "The resistivity times λ is 44.0 × 10⁻¹⁶ Ω m² along a, 50.6 along b and 80.4 along c, with a harmonic mean of 54.6."]}, "run_times": {"this_property": ["r²SCAN single point with band energies, 14 runs (22 atoms, 216 k-points, spin-polarised): from 2.8 min (bands at 53 k-points) to 8.8 min (bands at 484 k-points) on 16 vCPUs, summing to 89 min.", "BoltzTraP2, band interpolation and Boltzmann transport, 5 runs (22 atoms): from 4 s (26 bands, 53 irreducible k-points) to 42 s (28 bands, 2,543 irreducible k-points) on 4 vCPUs, summing to 66 s.", "Together these used 24 vCPU-hours."]}}